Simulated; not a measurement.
{"formula": "AgPO2F2", "space_group": "C2/c", "property": "lattice thermal conductivity", "of": {"temperature_K": 300}, "method": {"name": "harmonic phonons by finite displacements in r²SCAN", "program": "Our DFT code for the forces and phonopy 4.13 for the interpolation, with our own scripts for the force constants and sums", "known_error": "In our tests of r²SCAN, 11 of 136 crystals with a measured structure had an imaginary mode, and in 7 crystals whose lowest mode was at 20i to 73i cm⁻¹, VASP's lay within 9 cm⁻¹ of it."}, "notes": ["Wavevectors q are in the reciprocal axes of the conventional cell.", "The remaining notes are on the crystal's structure and ground state.", "r²SCAN puts Cu's and Ag's filled d levels too high, so such a compound's gap is typically 0.8 to 1.5 eV too narrow, and can close."], "values": {"conductivity_W_per_m_K": null}, "structure": {"cell": {"a": 11.615, "b": 24.221, "c": 5.985, "beta": 116.49}, "sites": [["Ag", "8f", 0.0715, 0.0585, 0.0291], ["Ag", "8f", 0.1634, 0.1875, 0.8926], ["P", "4e", 0, 0.1882, 0.25], ["P", "4e", 0, 0.6851, 0.25], ["P", "8f", 0.241, 0.0686, 0.687], ["O", "8f", 0.0034, 0.1574, 0.0375], ["O", "8f", 0.123, 0.2838, 0.8693], ["O", "8f", 0.1351, 0.0383, 0.4774], ["O", "8f", 0.2202, 0.0899, 0.8991], ["F", "8f", 0.0065, 0.3565, 0.559], ["F", "8f", 0.1136, 0.2297, 0.355], ["F", "8f", 0.1367, 0.4673, 0.2137], ["F", "8f", 0.2163, 0.3831, 0.4291]], "relaxed_in": "r²SCAN", "starting_structure": "a calculated one from the Materials Project"}, "ground_state": {"method": "r²SCAN", "program": "our DFT code", "energy_above_hull_meV_per_atom": 0, "magnetic_order": "none"}, "notes_on_the_results": {"notes": ["No conductivity was calculated, since the Boltzmann equation needs every phonon to be real.", "There are imaginary modes at 5 of the 6 wavevectors that were calculated. The lowest calculated mode is 20i cm⁻¹ at q = (1/2, 1/2, 1/2). It has 68% of its kinetic energy on F, 16% on Ag and 10% on P. F moves furthest. So the crystal would probably distort at 0 K, unless zero-point motion prevents it. Heat can make such a structure stable, which harmonic phonons can't show."]}, "run_times": {"this_property": ["Our DFT code, r²SCAN single point, 330 runs: from 32 s (48 atoms, 48 k-points) to 6.8 min (96 atoms, 24 k-points) on 16 vCPUs, summing to 13 h.", "Our DFT code, r²SCAN DFPT permittivity and Born charges with their ground state (48 atoms, 24 k-points, further k-points of its own for the field's response): 2.0 min on 16 vCPUs (Intel Xeon 6975P-C).", "phonopy, phonon spectrum and thermal properties from given force constants (48 atoms): 60 s on 4 vCPUs (Intel Xeon).", "phonopy, phonon density of states from given force constants (48 atoms): 14 s on 4 vCPUs (Intel Xeon).", "Together these used 212 vCPU-hours."]}}